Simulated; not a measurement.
{"formula": "BaSc(AsO4)2", "space_group": "C2/m", "property": "magnetic ground state among collinear orders", "method": {"name": "r²SCAN", "program": "dft", "known_error": "On insulators without a U in our tests, it told rightly whether a magnet has a net moment or is an antiferromagnet in 124 of 135, missed measured ordered moments by 0.4 μB on average, and gave an order to 9 of 22 that really have none. Its competing phases and elements may have used any of our builds. Put on one zero, their energies agreed within 0.13 meV per atom in nine of ten, but about one magnetic run in fifty ended in another state."}, "notes": ["The moments are spins alone, and a site's is that within a sphere whose radius is about 0.4 of its atom's shortest bond.", "A label such as O2 counts that element's sites, in the structure's order.", "Where the moments lie on non-metals, the gap in r²SCAN can be far narrower than a hybrid functional's."], "caution": "Some of these results are doubtful; see the notes after them.", "structure": {"cell": {"a": 9.549, "b": 5.579, "c": 7.271, "beta": 96.62}, "sites": [["Ba", "2a", 0, 0, 0], ["Sc", "2c", 0, 0, 0.5], ["As", "4i", 0.3454, 0, 0.7426], ["O", "4i", 0.169, 0, 0.7116], ["O", "4i", 0.3813, 0, 0.9819], ["O", "8j", 0.0875, 0.2477, 0.3335]], "relaxed_in": "r²SCAN", "starting_structure": "a calculated one from the Alexandria database"}, "values": {"magnetic_order": "ferromagnetic", "kind_of_order_is_decided_in_this_method": false, "net_moment_μB_per_formula_unit": 1.0, "magnetisation_T": 0.061, "site_moments_μB": {"O2": 0.41, "O1": 0.03}, "list_of_orders_from_another_structure_or_filling": [{"order": "parallel spins (0.2 μB on O)", "energy_meV_per_magnetic_atom": 0}, {"order": "spins opposed in none of the O–O pairs at 3.20 Å, none at 6.38 Å and all at 7.40 Å (0.2 μB on O)", "energy_meV_per_magnetic_atom": 5.5}, {"order": "spins opposed in 1/3 of the O–O pairs at 3.20 Å, 2/3 at 6.38 Å and none at 7.40 Å (0.2 μB on O)", "energy_meV_per_magnetic_atom": 8.4}, {"order": "spins opposed in 1/3 of the O–O pairs at 3.20 Å, all at 6.38 Å and all at 7.40 Å (0.2 μB on O)", "energy_meV_per_magnetic_atom": 10.0}]}, "ground_state": {"method": "r²SCAN", "program": "dft", "energy_above_hull_meV_per_atom": 98}, "notes_on_the_results": {"notes": ["By their coarse meshes of k-points, the list's energies can be several meV off.", "The runs in the list of orders had another structure, spin state or filling of the orbitals than the ground state, so their energies don't measure the coupling of its spins.", "The crystal's relaxation began in space group P-3m1 with 12 atoms in the primitive cell, and didn't keep that symmetry.", "The magnetic order is undecided, since the lowest states are too close to rank with confidence. One of them has opposed spins and no net moment, and the values are for another.", "This is the lowest state found from ten collinear starts. The list's distances and energies, per magnetic atom, are from rougher runs with fewer k-points, on the structure to which parallel spins first relaxed. With the two compared states relaxed and with the full k-points, the best other state of this shape (spins opposed in 2/3 of the pairs at 3.20 Å, none at 6.38 Å and all at 7.40 Å) lies 0.2 meV per magnetic atom higher. One opposed order ends in a cell of another shape, which differs from this one by a strain of up to 10%, and lies 0.1 meV per magnetic atom above this state. That isn't a coupling of the spins. An order that turns over less often, as with two layers up and two down, or unevenly, as with one spin in four, lies closer to parallel spins, at +0.1 meV per magnetic atom with the full k-points, but isn't counted as the best other state. The gap depends on the order: in r²SCAN and on the same k-points, another state, with opposed spins and no net moment, has a gap that is 0.08 eV wider. The list leaves out further states, from +10.6 up. The atoms that count as magnetic here are 1/4 of the O.", "Parallel spins gain 191 meV per magnetic atom by a distortion that changes the crystal's symmetry, to which an opposed order led, and the comparison allows for that."]}}